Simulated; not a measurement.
{"material": "amorphous SiO₂/largely crystalline HfO₂ with an oxide layer of 75% Pb and 25% Sm", "family": "dipole layers between amorphous silica and largely crystalline hafnia", "design": {"dopant": "Pb", "codopant": "Sm", "share": 25}, "added_cations_1e14_per_cm2": {"Pb": 5.44, "Sm": 1.81}, "method": "Learned potentials made this structure. NEP89 quenched the two films, and PET-MAD relaxed them, and then, with every mass set to 25 u, melted the middle of the stack at 5000 K, held it at 3200 K for 4.5 ps, cooled it to 1400 K in 9 ps and then to 100 K, and relaxed it. r²SCAN in our DFT code at 500 eV (PAW, Γ point, dipole correction) then relaxed it for up to 12 steps, towards 0.12 eV/Å. Atoms tagged 0 stayed where the potentials put them, and those tagged 2 moved as one body. The undoped stacks' and crystalline oxides' values were calculated beforehand in our DFT code, with the same PAW files. A threshold shift is the vacuum step of a blank, which is the same stack with a layer of HfO₂, less this stack's. The learned potential is poor for open 4f shells, so it melted Y in place of Sm, and only the DFT relaxation tells the two apart. There Sm is trivalent, with its 4f electrons held in the core, so their levels are left out of the gap.", "check_against_measurements": "This method missed its check: for six elements, differences between mean shifts were 0.32 V off, where 0.25 was allowed and predicting no change gives 0.44. That supports a large change's direction, and not its size. The other quantities are unchecked. No measured shift was compared for Pb. No measured shift was compared for Sm.", "limits": "There is no silicon channel, gate metal or fixed charge, and the layer was put at the interface by hand. The potentials have no explicit long-range electrostatics. PET-MAD's energies favour large dipoles more than r²SCAN's do, so it probably exaggerates differences between layers. The slab's free faces can set its gap. The melt's height is fixed by an assumed volume for each oxide, which the added thickness mostly repeats.", "note": "This is one small glass. Its step scatters from glass to glass by 0.6 to 1.2 V, depending on the layer, so only the mean of many is a prediction. A state's shares are as our DFT code divides it among the atoms, and another division would give other shares.", "caution": "Some of these results are doubtful; see the notes after them.", "zero_of_the_shifts": "The blank only adds HfO₂ to HfO₂, which should shift nothing, yet its vacuum step lies 0.26 ± 0.05 V from that of the stack with no layer, for an unknown cause. So the zero of these shifts is unsure by about that much, and those from the blank were mostly more negative than the measured ones.", "threshold_shift_of_all_cells_V": {"mean": -0.701, "standard_error": 0.072, "cells": 126, "mean_from_the_stack_with_no_layer": -0.436}, "r2SCAN": {"vacuum_step_hafnia_less_silica_eV": -1.142, "slab_gap_eV": 2.62, "highest_filled_state_shares": {"O": 0.72, "Si": 0.0, "Hf": 0.03, "Pb": 0.25, "Sm": 0.0}, "lowest_empty_state_shares": {"O": 0.31, "Si": 0.01, "Hf": 0.01, "Pb": 0.67, "Sm": 0.01}, "threshold_shift_V": -0.781, "largest_force_left_eV_per_angstrom": 0.165, "dopants": {"Pb": {"effective_coordination_number": 3.05, "oxygen_bond_angstrom": 2.273, "share_of_its_oxygens_on_Si": 0.21, "share_of_its_oxygens_on_Hf": 0.64}, "Sm": {"effective_coordination_number": 5.32, "oxygen_bond_angstrom": 2.316, "share_of_its_oxygens_on_Si": 0.33, "share_of_its_oxygens_on_Hf": 0.56}}, "Si_O_Si_bridges": 45, "oxygens_on_one_Si": 6, "O_O_bonds": 0}, "structure_from_the_learned_potentials": {"cell_angstrom": [10.5, 10.5, 30.0], "elements": "O O O O O Si O Si O O O O Si O Si O Si O Si O O O O Si O Si Si Si O Si O O O Si O Si Si O Si Si O O Si O O Si O Si O O O O O O O Si Si O O O O Si O O O O O O Si O O Si O O O O Hf O Hf Hf Hf Hf O O O O O O O Hf O O O O O O Hf O Hf Hf O O O O O O Hf O O O O Hf O Hf O O O Hf O Hf O O O O Hf O O O O O Hf Hf Hf O O Hf Hf O O Hf O Hf Hf Hf O O O O Pb O Pb Sm O Sm O O O Pb Pb Pb Pb", "tags": "11101000101010011001111111101001000111111101001000110011101000000100001011211122222121222121112122121111212211212121222222112212221211111211211211111111111111111", "positions_angstrom": [[3.338, 2.064, 9.891], [5.373, 7.158, 14.234], [8.695, 7.387, 11.945], [7.817, 4.798, 8.222], [9.556, 5.099, 13.102], [1.522, 1.25, 6.471], [5.402, 3.393, 7.965], [4.64, 0.647, 6.602], [9.749, 7.831, 17.137], [2.52, 8.545, 5.651], [4.223, 4.725, 9.989], [1.077, 5.396, 6.952], [4.233, 0.735, 9.609], [9.558, 6.74, 8.183], [8.636, 4.002, 7.066], [9.217, 1.093, 9.31], [1.989, 7.758, 11.716], [3.071, 0.876, 6.357], [10.462, 2.067, 8.824], [9.914, 10.296, 11.313], [3.395, 7.481, 12.468], [7.462, 6.833, 9.718], [5.543, 3.026, 11.587], [9.754, 6.113, 11.893], [1.691, 1.192, 11.9], [0.613, 0.024, 12.317], [6.07, 1.506, 11.886], [1.106, 8.886, 6.368], [10.497, 0.473, 13.72], [4.436, 5.568, 5.97], [0.708, 10.421, 5.908], [0.749, 2.769, 10.086], [4.964, 9.688, 5.968], [10.241, 6.297, 6.764], [1.336, 2.779, 5.865], [9.494, 0.576, 15.018], [4.93, 6.966, 12.711], [7.634, 1.305, 11.437], [4.369, 4.126, 11.48], [8.563, 0.277, 10.577], [1.487, 9.169, 12.383], [9.485, 5.348, 10.445], [2.011, 4.146, 6.498], [0.802, 6.682, 11.952], [1.316, 8.785, 7.995], [4.153, 4.334, 8.45], [2.846, 3.551, 11.839], [5.995, 3.208, 6.44], [0.04, 7.7, 5.986], [4.352, 5.691, 7.59], [2.307, 7.768, 10.128], [0.012, 0.248, 16.215], [7.597, 3.036, 6.335], [9.241, 5.176, 6.096], [3.08, 10.119, 9.647], [2.108, 2.412, 10.904], [7.457, 7.856, 10.969], [9.753, 3.099, 7.806], [7.712, 9.387, 10.412], [5.626, 4.54, 5.576], [3.855, 8.33, 7.89], [4.02, 8.399, 6.26], [4.667, 7.1, 5.524], [5.421, 1.825, 5.836], [1.115, 1.322, 8.016], [5.218, 0.543, 10.866], [2.792, 3.655, 7.851], [5.012, 0.698, 8.186], [2.661, 8.774, 8.912], [3.067, 4.83, 5.456], [4.793, 5.328, 12.467], [8.626, 5.834, 9.151], [6.17, 3.004, 20.133], [5.855, 5.512, 20.904], [2.329, 1.954, 24.543], [4.425, 5.214, 18.798], [3.931, 9.231, 20.448], [5.859, 8.233, 20.573], [7.578, 8.351, 24.116], [2.327, 5.765, 23.021], [0.578, 8.352, 24.119], [0.578, 3.101, 24.118], [7.579, 6.878, 22.728], [9.359, 0.231, 20.854], [0.578, 9.603, 22.534], [7.463, 8.086, 18.582], [0.579, 1.63, 22.728], [5.829, 7.206, 24.542], [0.579, 4.353, 22.536], [5.859, 6.787, 19.137], [9.326, 9.645, 24.489], [2.172, 8.068, 20.519], [9.429, 8.286, 20.252], [7.378, 0.32, 18.859], [9.327, 1.954, 24.542], [2.424, 4.627, 17.117], [4.079, 8.351, 24.119], [7.577, 1.628, 22.728], [4.166, 8.821, 17.1], [5.827, 5.765, 23.02], [5.712, 9.644, 16.13], [0.998, 2.884, 19.225], [5.54, 7.131, 17.02], [5.999, 7.697, 11.7], [2.328, 7.204, 24.544], [8.693, 1.989, 15.144], [5.827, 0.516, 23.018], [9.328, 7.204, 24.544], [5.755, 0.242, 20.894], [2.282, 7.534, 17.11], [4.076, 4.351, 22.537], [0.732, 9.4, 20.515], [7.578, 9.602, 22.532], [2.533, 6.089, 18.492], [4.076, 9.601, 22.535], [3.82, 2.413, 19.459], [2.326, 9.646, 24.492], [2.327, 0.516, 23.019], [0.578, 6.879, 22.729], [9.328, 0.516, 23.017], [5.828, 1.955, 24.543], [5.827, 4.397, 24.494], [0.489, 5.806, 18.887], [9.194, 3.136, 20.302], [7.578, 3.1, 24.119], [4.078, 1.629, 22.729], [4.29, 10.2, 18.621], [4.078, 6.877, 22.732], [7.576, 4.352, 22.535], [2.325, 4.396, 24.495], [7.639, 4.304, 20.467], [9.328, 5.765, 23.019], [7.546, 9.507, 20.328], [5.82, 2.026, 17.176], [0.89, 9.937, 18.597], [5.594, 1.352, 19.0], [4.297, 4.059, 20.408], [9.327, 4.394, 24.492], [2.37, 0.131, 20.931], [0.893, 9.083, 16.89], [5.828, 9.646, 24.491], [0.446, 4.328, 20.364], [9.212, 6.876, 18.917], [4.078, 3.1, 24.12], [3.056, 2.487, 15.047], [5.794, 1.183, 13.434], [8.294, 9.958, 15.095], [9.296, 5.637, 20.877], [3.321, 0.546, 14.159], [7.614, 5.528, 18.836], [9.385, 4.594, 15.184], [6.623, 1.034, 15.47], [2.711, 9.789, 16.062], [7.476, 8.174, 16.233], [7.76, 6.003, 15.608], [2.424, 5.076, 20.613], [4.012, 7.71, 18.932], [2.447, 2.199, 17.672], [9.566, 1.453, 18.825], [5.662, 5.404, 15.589], [2.457, 4.492, 14.901]]}, "structure_after_r2SCAN": {"cell_angstrom": [10.5, 10.5, 30.0], "elements": "O O O O O Si O Si O O O O Si O Si O Si O Si O O O O Si O Si Si Si O Si O O O Si O Si Si O Si Si O O Si O O Si O Si O O O O O O O Si Si O O O O Si O O O O O O Si O O Si O O O O Hf O Hf Hf Hf Hf O O O O O O O Hf O O O O O O Hf O Hf Hf O O O O O O Hf O O O O Hf O Hf O O O Hf O Hf O O O O Hf O O O O O Hf Hf Hf O O Hf Hf O O Hf O Hf Hf Hf O O O O Pb O Pb Sm O Sm O O O Pb Pb Pb Pb", "tags": "11101000101010011001111111101001000111111101001000110011101000000100001011211122222121222121112122121111212211212121222222112212221211111211211211111111111111111", "positions_angstrom": [[3.406, 2.129, 9.797], [5.348, 7.036, 14.355], [8.832, 7.286, 11.967], [7.817, 4.798, 8.222], [9.696, 4.903, 12.968], [1.522, 1.25, 6.471], [5.402, 3.393, 7.965], [4.64, 0.647, 6.602], [10.764, 7.8, 17.231], [2.52, 8.545, 5.651], [4.264, 4.749, 9.981], [1.077, 5.396, 6.952], [4.225, 0.742, 9.597], [9.558, 6.74, 8.183], [8.636, 4.002, 7.066], [9.327, 1.012, 9.375], [2.082, 7.701, 11.692], [3.071, 0.876, 6.357], [10.462, 2.067, 8.824], [9.888, 10.507, 11.657], [3.486, 7.471, 12.469], [7.497, 6.831, 9.779], [5.516, 2.998, 11.585], [9.88, 6.008, 11.842], [1.87, 1.127, 11.654], [0.84, 0.066, 12.304], [6.077, 1.492, 11.849], [1.106, 8.886, 6.368], [11.2, 0.629, 13.798], [4.436, 5.568, 5.97], [0.708, 10.421, 5.908], [0.775, 2.825, 10.039], [4.964, 9.688, 5.968], [10.241, 6.297, 6.764], [1.336, 2.779, 5.865], [10.229, 0.651, 15.112], [4.999, 6.924, 12.796], [7.617, 1.362, 11.339], [4.383, 4.139, 11.472], [8.64, 0.287, 10.681], [1.533, 9.12, 12.264], [9.551, 5.316, 10.378], [2.011, 4.146, 6.498], [0.922, 6.594, 11.933], [1.316, 8.785, 7.995], [4.153, 4.334, 8.45], [2.85, 3.582, 11.784], [5.995, 3.208, 6.44], [0.04, 7.7, 5.986], [4.352, 5.691, 7.59], [2.388, 7.726, 10.104], [0.777, 0.2, 16.252], [7.597, 3.036, 6.335], [9.241, 5.176, 6.096], [3.052, 10.146, 9.608], [2.162, 2.46, 10.803], [7.564, 7.812, 11.068], [9.753, 3.099, 7.806], [7.865, 9.352, 10.554], [5.626, 4.54, 5.576], [3.855, 8.33, 7.89], [4.02, 8.399, 6.26], [4.667, 7.1, 5.524], [5.421, 1.825, 5.836], [1.115, 1.322, 8.016], [5.188, 0.519, 10.872], [2.792, 3.655, 7.851], [5.012, 0.698, 8.186], [2.661, 8.774, 8.912], [3.067, 4.83, 5.456], [4.861, 5.311, 12.462], [8.626, 5.834, 9.151], [7.213, 2.992, 20.11], [6.917, 5.47, 20.97], [3.373, 1.862, 24.606], [5.408, 5.263, 18.925], [5.002, 9.238, 20.491], [6.9, 8.185, 20.667], [8.622, 8.26, 24.179], [3.371, 5.674, 23.084], [1.622, 8.261, 24.182], [1.622, 3.01, 24.181], [8.623, 6.787, 22.791], [10.387, 0.183, 20.902], [1.622, 9.512, 22.597], [8.484, 8.063, 18.695], [1.623, 1.539, 22.792], [6.873, 7.115, 24.605], [1.623, 4.262, 22.599], [6.892, 6.765, 19.218], [10.37, 9.554, 24.553], [3.089, 7.952, 20.326], [10.456, 8.247, 20.324], [8.368, 0.304, 18.903], [10.371, 1.862, 24.605], [3.435, 4.75, 17.328], [5.123, 8.26, 24.183], [8.621, 1.537, 22.791], [5.083, 8.85, 17.134], [6.871, 5.674, 23.083], [6.607, 9.61, 16.143], [2.024, 2.863, 19.265], [6.486, 7.138, 17.08], [6.142, 7.667, 11.866], [3.372, 7.113, 24.608], [9.428, 2.062, 15.263], [6.871, 0.424, 23.081], [10.372, 7.113, 24.607], [6.736, 0.185, 20.931], [3.236, 7.62, 17.26], [5.12, 4.26, 22.6], [1.733, 9.372, 20.559], [8.622, 9.511, 22.596], [3.542, 6.26, 18.758], [5.12, 9.51, 22.598], [4.828, 2.39, 19.595], [3.37, 9.555, 24.556], [3.371, 0.425, 23.082], [1.622, 6.788, 22.792], [10.372, 0.425, 23.08], [6.872, 1.864, 24.606], [6.871, 4.306, 24.558], [1.509, 5.79, 19.003], [10.238, 3.099, 20.4], [8.622, 3.009, 24.182], [5.122, 1.538, 22.793], [5.271, 10.209, 18.67], [5.122, 6.786, 22.795], [8.62, 4.261, 22.598], [3.369, 4.305, 24.558], [8.683, 4.264, 20.523], [10.372, 5.674, 23.083], [8.582, 9.48, 20.372], [6.572, 1.995, 17.193], [1.802, 10.044, 18.669], [6.586, 1.336, 19.036], [5.335, 4.042, 20.48], [10.371, 4.303, 24.555], [3.412, 0.014, 21.0], [1.829, 9.142, 16.987], [6.872, 9.555, 24.555], [1.482, 4.286, 20.431], [10.246, 6.826, 19.006], [5.122, 3.009, 24.183], [3.55, 2.77, 15.059], [5.956, 1.142, 13.415], [9.046, 10.041, 15.036], [10.316, 5.598, 20.944], [3.555, 0.807, 14.205], [8.652, 5.498, 18.878], [10.053, 4.592, 15.038], [7.249, 1.075, 15.337], [3.601, 9.895, 16.154], [8.481, 8.211, 16.34], [8.523, 6.09, 15.472], [3.452, 5.066, 20.747], [5.088, 7.756, 19.005], [3.534, 2.343, 17.698], [10.59, 1.458, 18.847], [6.394, 5.463, 15.624], [3.025, 4.826, 15.195]]}, "notes_on_the_results": {"known_limit": "Where our DFT code holds a lanthanide's 4f shell in the core, it uses pslibrary's PAW files with an added f projector. That projector was set by agreement with VASP, so a repeat in VASP isn't wholly independent. "}, "run_times": ["melt and quench of 2 cells with the learned potential PET-MAD, 64 runs (161 atoms): 2,015 to 6,331 s each on 4 vCPUs (AMD EPYC, Intel Xeon).", "r²SCAN relaxation in our DFT code, 127 runs (161 atoms): 126 to 974 s each on 16 vCPUs (AMD EPYC, Intel Xeon).", "HSE06 single point in our DFT code, 4 runs (161 atoms): 677 to 1,255 s each on 16 vCPUs (AMD EPYC, Intel Xeon)."]}